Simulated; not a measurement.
{"formula": "LaPO4", "space_group": "I4_1/a", "property": "electric field gradients and quadrupole couplings", "method": {"name": "r²SCAN", "program": "dft", "known_error": "In our tests on 74 crystals, 83 quadrupole couplings of various elements lay typically 10% from the measured ones, and within 25% four times in five, though small ones can be far off."}, "notes": ["The gradients are for atoms at rest. Vzz is the tensor's principal value of largest size. A coupling is the size of eQVzz/h, for the isotope's tabulated quadrupole moment Q (Stone, IAEA, INDC(NDS)-0833, 2021).", "The remaining notes are on the crystal's structure and ground state.", "The gap in r²SCAN is typically 20 to 30% too narrow, by our tests."], "values": {"sites": {"La": {"Vzz_1e21_V_per_m2": -5.66, "asymmetry": 0.0, "Vzz_axis": "along c", "isotope": "139La", "quadrupole_coupling_size_MHz": 28.2, "highest_NQR_line_MHz": 6.05}, "P": {"Vzz_1e21_V_per_m2": 0.76, "asymmetry": 0.0}, "O": {"Vzz_1e21_V_per_m2": 9.11, "asymmetry": 0.28, "isotope": "17O", "quadrupole_coupling_size_MHz": 5.64, "highest_NQR_line_MHz": 1.67}}}, "structure": {"origin_choice": 2, "cell": {"a": 4.995, "c": 11.901}, "sites": [["La", "4a", 0, 0.25, 0.125], ["P", "4b", 0, 0.25, 0.625], ["O", "16f", 0.1016, 0.0125, 0.6964]], "relaxed_in": "r²SCAN", "starting_structure": "a calculated one from the Open Quantum Materials Database"}, "ground_state": {"method": "r²SCAN", "program": "dft", "energy_above_hull_meV_per_atom": 59, "magnetic_order": "none"}, "notes_on_the_results": {"notes": ["The remaining notes are on the crystal's structure and ground state.", "The crystal lies 59 meV per atom above another structure of this formula, a measured one (COD 9001647) in space group P2_1/c."]}, "run_times": {"this_property": ["r²SCAN single point with electric field gradients (12 atoms, 256 k-points): 8 s on 4 vCPUs (Intel Xeon)."]}}